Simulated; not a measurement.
{"formula": "Cs4RbPu3O12", "space_group": "I4/mmm", "property": "orbital make-up of the electronic states", "method": {"name": "r²SCAN+U (U = 1 eV on Pu), with Löwdin's projections of the states", "program": "dft", "known_error": "We haven't tested it with a U on an f shell, and without a U another choice of orbitals often changes a share by 10 to 60% of itself, and typically moves a centre by 0.1 eV, or by 0.3 for an early metal's d and 0.7 for a metal's p."}, "notes": ["The DFT code projects the states on free atoms' orbitals, made orthogonal by Löwdin's method, and our own script averages over energy, so counts and shares are approximate.", "A shell's centre is the mean energy of the middle 80% of its filled states, over all its element's atoms, and its marks are the means around their 10% and 90% points. Its count includes its share of the bonds, so a formally empty shell has one too.", "What a shell has below the lowest energy that is counted, as in the 2s bands of N, O and F, is left out, so its count can be short.", "Energies are from the valence-band top, and states are counted down to −12 eV, or −17 for Cs 5p and Rb 4p. A shell may have gaps between its marks, so its centre is a mean and needn't be a level. Weight in a distant band can pull a mark far out, and the centre too.", "The U lowers the filled states of the shell that it acts on and raises the empty ones, so these figures depend on its size.", "In reality the 5f states of Pu are much changed by spin–orbit coupling and by correlation, which are left out, so their figures are only a rough guide.", "The shares of the highest filled and the lowest empty state are means over any states that are degenerate with them. Those within 0.3 eV can differ, since a flatter band nearby can outweigh that state.", "The rest of the states lies in shells that aren't named, such as most elements' outer s, or in no orbital, as between the atoms. Most metals' empty p shells aren't projected on, so their neighbours' counts and shares take in part of that weight.", "The empty d shell of Cs isn't projected on, so the other atoms' shares take in part of that weight.", "The d shell of Pu is wide enough to take in part of the neighbours' states, so its weight in the filled states can be too high.", "These states are calculated without spin–orbit coupling, which would split Cs 5p and Rb 4p.", "The remaining notes are on the crystal's structure and ground state.", "With spin–orbit coupling a gap in r²SCAN+U is usually too narrow, so it needn't be nearer the real one than the gap without.", "r²SCAN+U can choose the wrong magnetic order, or give one to a crystal that really has none.", "With a U, an order of the f orbitals can distort a crystal far more than it really does."], "caution": "The crystal's structure or ground state is in some doubt; see the notes after the results.", "values": {"filled_shells": {"Cs 5p": {"electrons_per_atom": 5.9, "centre_eV": -6.74, "lower_mark_eV": -7.0, "upper_mark_eV": -5.2}, "Rb 4p": {"electrons_per_atom": 5.9, "centre_eV": -9.55, "lower_mark_eV": -9.7, "upper_mark_eV": -8.8}, "Pu 6d": {"electrons_per_atom": 1.6, "centre_eV": -3.54, "lower_mark_eV": -6.6, "upper_mark_eV": -1.8}, "Pu 5f": {"electrons_per_atom": 4.8, "centre_eV": -1.87, "lower_mark_eV": -3.2, "upper_mark_eV": -0.3}, "O 2p": {"electrons_per_atom": 4.6, "centre_eV": -2.33, "lower_mark_eV": -3.9, "upper_mark_eV": -0.5}}, "shares_within_0.3_eV_of_the_valence_band_top_percent": {"O 2p": 65, "Pu 5f": 30, "Pu 6d": 1, "the rest": 5}, "shares_within_0.3_eV_of_the_conduction_band_bottom_percent": {"Pu 5f": 77, "O 2p": 18, "Pu 6d": 1, "the rest": 4}, "shares_of_the_highest_filled_state_percent": {"O 2p": 52, "Pu 5f": 42, "the rest": 6}, "shares_of_the_lowest_empty_state_percent": {"Pu 5f": 82, "O 2p": 11, "Pu 6d": 3, "the rest": 4}, "other_spins_edge_below_the_valence_band_top_eV": 0.16, "other_spins_edge_above_the_conduction_band_bottom_eV": 0.08, "top_and_bottom_have_opposite_spins": false}, "structure": {"cell": {"a": 9.043, "c": 8.96}, "sites": [["Cs", "8f", 0.25, 0.25, 0.25], ["Rb", "2a", 0, 0, 0], ["Pu", "2b", 0, 0, 0.5], ["Pu", "4c", 0, 0.5, 0], ["O", "4d", 0, 0.5, 0.25], ["O", "4e", 0, 0, 0.2975], ["O", "8i", 0.2973, 0, 0], ["O", "8j", 0.2275, 0.5, 0]], "relaxed_in": "r²SCAN+U (U = 1 eV on Pu)", "starting_structure": "a calculated one from the Alexandria database"}, "ground_state": {"method": "r²SCAN+U", "program": "dft", "energy_above_hull_meV_per_atom": 8, "magnetic_order": "ferrimagnetic", "kind_of_order_is_decided_in_this_method": false}, "notes_on_the_results": {"notes": ["The highest energy at which Cs 5p holds most of the states is −6.36 eV, and the next band begins 1.90 eV above that. The highest energy at which Rb 4p holds most of the states is −9.36 eV, and the next band begins 2.00 eV above that.", "The remaining notes are on the crystal's structure and ground state.", "The crystal's relaxation began in space group Im-3m with 20 atoms in the primitive cell, and didn't keep that symmetry.", "The ground state's moments on plutonium are the spins alone, without the orbital moments that spin–orbit coupling brings. The real moments on plutonium, and their order, may be quite different, or they may vanish.", "The magnetic order is undecided, since most of the net moment is that of Pu spins, alone or in chains or layers, on which the other spins' couplings largely cancel, and no order was obtained that differs only in that these alternate.", "The electrons with a U may settle in several states, and this is the lowest that a search found in this cell."]}, "run_times": {"this_property": ["r²SCAN+U single point with density of states (20 atoms, 4×4×4 k-mesh, 9×9×9 k-mesh for the density of states, spin-polarised): 2.3 min on 16 vCPUs (AMD EPYC)."]}}